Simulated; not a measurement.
{"formula": "Pt2AgIn", "space_group": "P4/mmm", "property": "electric field gradients and quadrupole couplings", "method": {"name": "r²SCAN", "program": "dft", "known_error": "These runs use's own PAW data, which differ from the ground state's."}, "notes": ["The gradients are for atoms at rest. Vzz is the tensor's principal value of largest size. A coupling is the size of eQVzz/h, for the isotope's tabulated quadrupole moment Q (Stone, IAEA, INDC(NDS)-0833, 2021).", "Spin–orbit coupling is left out, which can move the gradients at and beside Pt and In. In our tests it moved some heavy elements' by next to nothing, and Bi's in Bi₂Se₃ by over half.", "We haven't compared a gradient at Pt with measurement, so the known error doesn't cover it."], "caution": "Some of these results are doubtful; see the notes after them.", "values": {"sites": {"Pt": {"Vzz_1e21_V_per_m2": -15.6, "asymmetry": 0.82, "Vzz_axis": "at right angles to c"}, "Ag": {"Vzz_1e21_V_per_m2": -6.83, "asymmetry": 0.0}, "In": {"Vzz_1e21_V_per_m2": -3.78, "asymmetry": 0.0, "isotope": "115In", "quadrupole_coupling_size_MHz": 70.6, "highest_NQR_line_MHz": 11.8}}}, "structure": {"cell": {"a": 4.141, "c": 3.889}, "sites": [["Pt", "2e", 0, 0.5, 0.5], ["Ag", "1a", 0, 0, 0], ["In", "1c", 0.5, 0.5, 0]], "relaxed_in": "r²SCAN", "starting_structure": "a calculated one, made by putting other elements into a structure from the Materials Project or the Crystallography Open Database and relaxing it with the learned potential PET-OMat"}, "ground_state": {"method": "r²SCAN", "program": "dft", "energy_above_hull_meV_per_atom": 22, "magnetic_order": "none"}, "notes_on_the_results": {"notes": ["By Löwdin's projections in the DFT code, Pt's d orbitals hold 9.16 electrons, and dxy + dx²−y² − (dxz + dyz)/2 − dz² is −0.03, with z along the axis of Vzz. These counts move charge from anions to cations, so they compare only between sites with like neighbours, and to about 0.03 electron. A positive imbalance makes Vzz more positive, but uneven p orbitals, which aren't counted, often outweigh it.", "The gradient at Pt is what is left of large parts that cancel.", "At Ag and In, a coarser mesh of k-points may change the gradient by up to a quarter, or by 0.04 × 10²¹ V/m² where it is small.", "Where the asymmetry is near 1, Vzz's sign and axis say little."]}, "run_times": {"this_property": ["r²SCAN single point with electric field gradients (4 atoms, 14,440 k-points): 44 s on 4 vCPUs (Intel Xeon).", "r²SCAN single point with electric field gradients on a coarser k-mesh as a check (4 atoms, 5,850 k-points): 50 s on 4 vCPUs (Intel Xeon).", "r²SCAN single point (4 atoms, 3,168 k-points): 23 s on 4 vCPUs (AMD EPYC).", "Together these used 7.8 vCPU-minutes."]}}